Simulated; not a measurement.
{"formula": "Sc2CuAu", "space_group": "P4/mmm", "property": "electric field gradients and quadrupole couplings", "method": {"name": "r²SCAN", "program": "dft", "known_error": "These runs use's own PAW data, which differ from the ground state's."}, "notes": ["The gradients are for atoms at rest. Vzz is the tensor's principal value of largest size. A coupling is the size of eQVzz/h, for the isotope's tabulated quadrupole moment Q (Stone, IAEA, INDC(NDS)-0833, 2021).", "Spin–orbit coupling is left out, which can move the gradients at and beside Au. In our tests it moved some heavy elements' by next to nothing, and Bi's in Bi₂Se₃ by over half."], "caution": "Some of these results are doubtful; see the notes after them.", "structure": {"cell": {"a": 4.678, "c": 3.34}, "sites": [["Sc", "2e", 0, 0.5, 0.5], ["Cu", "1a", 0, 0, 0], ["Au", "1c", 0.5, 0.5, 0]], "relaxed_in": "r²SCAN", "starting_structure": "a calculated one from the Open Quantum Materials Database"}, "values": {"sites": {"Sc": {"Vzz_1e21_V_per_m2": 0.91, "asymmetry": 0.87, "isotope": "45Sc", "quadrupole_coupling_size_MHz": 4.83, "highest_NQR_line_MHz": 0.951}, "Cu": {"Vzz_1e21_V_per_m2": -1.03, "asymmetry": 0.0, "isotope": "63Cu", "quadrupole_coupling_size_MHz": 5.47, "highest_NQR_line_MHz": 2.74}, "Au": {"Vzz_1e21_V_per_m2": 8.56, "asymmetry": 0.0, "Vzz_axis": "along c", "isotope": "197Au", "quadrupole_coupling_size_MHz": 113, "highest_NQR_line_MHz": 56.6}}}, "ground_state": {"method": "r²SCAN", "program": "dft", "energy_above_hull_meV_per_atom": 13, "magnetic_order": "none"}, "notes_on_the_results": {"notes": ["By Löwdin's projections in the DFT code, Au's d orbitals hold 9.56 electrons, and dxy + dx²−y² − (dxz + dyz)/2 − dz² is −0.01, with z along the axis of Vzz. These counts move charge from anions to cations, so they compare only between sites with like neighbours, and to about 0.03 electron. A positive imbalance makes Vzz more positive, but uneven p orbitals, which aren't counted, often outweigh it.", "The gradient at Au is less sure than the known error says. Those of linear gold(I) were 11 to 38% too small, and those of square-planar gold(III) up to 1.9 mm/s off, most of all where the measured one is near zero.", "At Sc and Cu, a coarser mesh of k-points may change the gradient by up to a quarter, or by 0.04 × 10²¹ V/m² where it is small.", "Where the asymmetry is near 1, Vzz's sign and axis say little.", "The remaining notes are on the crystal's structure and ground state.", "Another structure of this formula, one from the Materials Project in space group Fm-3m, lies 5 meV per atom below the crystal."]}, "run_times": {"this_property": ["r²SCAN single point with electric field gradients (4 atoms, 13,294 k-points): 1.8 min on 4 vCPUs (Intel Xeon).", "r²SCAN single point with electric field gradients on a coarser k-mesh as a check (4 atoms, 5,400 k-points): 38 s on 4 vCPUs (Intel Xeon).", "r²SCAN single point (4 atoms, 2,744 k-points): 25 s on 4 vCPUs (AMD EPYC).", "Together these used 11 vCPU-minutes."]}}